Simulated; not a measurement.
{"formula": "Ca4ZnCoSi4O14", "space_group": "P-4", "property": "lattice thermal conductivity", "of": {"temperature_K": 300}, "method": {"name": "harmonic phonons by finite displacements in r²SCAN+U", "program": "Our DFT code for the forces and phonopy 4.13 for the interpolation, with our own scripts for the force constants and sums", "known_error": "In our tests of r²SCAN, 11 of 136 crystals with a measured structure had an imaginary mode, and in 7 crystals whose lowest mode was at 20i to 73i cm⁻¹, VASP's lay within 9 cm⁻¹ of it."}, "notes": ["The remaining notes are on the crystal's structure and ground state.", "In our tests on oxides, the gap in r²SCAN with a U missed measured ones by 0.5 eV on average, and was about as often too wide as too narrow.", "r²SCAN+U can choose the wrong magnetic order, or give one to a crystal that really has none."], "caution": "Some of these results are doubtful; see the notes after them.", "values": {"conductivity_W_per_m_K": null}, "structure": {"cell": {"a": 7.821, "c": 4.997}, "sites": [["Ca", "4h", 0.1682, 0.3311, 0.4977], ["Zn", "1a", 0, 0, 0], ["Co", "1c", 0.5, 0.5, 0], ["Si", "4h", 0.1403, 0.6414, 0.9321], ["O", "2g", 0, 0.5, 0.8157], ["O", "4h", 0.0807, 0.8148, 0.7785], ["O", "4h", 0.1424, 0.6419, 0.2517], ["O", "4h", 0.3137, 0.5834, 0.7768]], "relaxed_in": "r²SCAN+U (U = 2.3 eV on Co)", "starting_structure": "a calculated one from the Alexandria database"}, "ground_state": {"method": "r²SCAN+U", "program": "our DFT code", "energy_above_hull_meV_per_atom": 11, "magnetic_order": "ferromagnetic", "kind_of_order_is_decided_in_this_method": false}, "notes_on_the_results": {"notes": ["No conductivity was calculated, since the Boltzmann equation needs every phonon to be real.", "There are imaginary modes at 1 of the 6 wavevectors that were calculated. The lowest calculated mode is 31i cm⁻¹ at X. It has 58% of its kinetic energy on O and 28% on Ca. O moves furthest. So the crystal would distort at 0 K, unless zero-point motion prevents it. Heat can make such a structure stable, which harmonic phonons can't show.", "The remaining notes are on the crystal's structure and ground state.", "The magnetic order is undecided, since the lowest states are too close to rank with confidence."]}, "run_times": {"this_property": ["Our DFT code, r²SCAN+U single point (24 atoms, 32 k-points, spin-polarised): 38 s on 4 vCPUs (AMD EPYC).", "Our DFT code, r²SCAN+U single point, 165 runs (spin-polarised): from 15 s (24 atoms, 32 k-points) to 54 s (48 atoms, 16 k-points) on 16 vCPUs (AMD EPYC), summing to 91 min.", "Our DFT code, PBEsol+U single point, 4 runs (24 atoms, spin-polarised): from 7 s (16 k-points, light settings) to 13 s (45 k-points) on 4 vCPUs (AMD EPYC), summing to 41 s.", "Our DFT code, PBEsol+U single point (24 atoms, 128 k-points, spin-polarised): 17 s on 16 vCPUs (AMD EPYC).", "Our DFT code, PBEsol+U search for the lowest filling of the orbitals, 2 runs (24 atoms, 8 k-points, spin-polarised, light settings): 8 s each on 4 vCPUs (AMD EPYC).", "Our DFT code, PBEsol+U relaxation (24 atoms, 45 k-points, spin-polarised, 6 steps): 19 s on 16 vCPUs (AMD EPYC).", "Our DFT code, PBEsol+U single point with band energies, 2 runs (24 atoms, 128 k-points, spin-polarised): 15 s (bands at 6 k-points) and 28 s (bands at 47 k-points) on 16 vCPUs (AMD EPYC).", "Our DFT code, PBEsol+U DFPT permittivity and Born charges with their ground state (24 atoms, 45 k-points, further k-points of its own for the field's response, spin-polarised): 40 s on 16 vCPUs (AMD EPYC).", "phonopy, phonon spectrum and thermal properties from given force constants (24 atoms): 10 s on 4 vCPUs (Intel Xeon).", "phonopy, phonon density of states from given force constants (24 atoms): 2 s on 4 vCPUs (Intel Xeon).", "Together these used 25 vCPU-hours."]}}